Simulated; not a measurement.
{"formula": "Y2MgNiO6", "space_group": "P2_1/c", "property": "refractive index and optical absorption", "method": {"name": "r²SCAN+U by independent particles, moved to HSE06's gap, without excitons, local fields, phonons or spin–orbit coupling", "program": "dft"}, "notes": ["The onsets share the error of HSE06's gap. In our tests on eight compounds of Cr, Fe, Co or Ni without moments, HSE06's gap was always wider than the measured one, by 0.5 to 2.3 eV, about as much as it lay above plain r²SCAN's.", "The remaining notes are on the crystal's structure and ground state.", "In a compound of low-spin Fe, Co or Ni without moments, the gap in r²SCAN+U can be too wide as well as too narrow."], "caution": "Some of these results are doubtful; see the notes after them.", "structure": {"cell": {"a": 5.212, "b": 5.481, "c": 9.087, "beta": 124.79}, "sites": [["Y", "4e", 0.2658, 0.0666, 0.7491], ["Mg", "2a", 0, 0, 0], ["Ni", "2d", 0.5, 0, 0.5], ["O", "4e", 0.1627, 0.0312, 0.2606], ["O", "4e", 0.2563, 0.6898, 0.0484], ["O", "4e", 0.3682, 0.212, 0.0531]], "relaxed_in": "r²SCAN+U (U = 2.4 eV on Ni)", "starting_structure": "a calculated one from the Open Quantum Materials Database"}, "values": {"refractive_index_at_long_wavelengths": 2.31, "electronic_permittivity": 5.33, "refractive_index_at_589_nm": 2.48, "refractive_index_at_589_nm_by_polarisation": {"at 53° from c": 2.45, "at 18° from a": 2.48, "along b": 2.5}, "birefringence_at_long_wavelengths": 0.041, "birefringence_at_589_nm": 0.051, "abbe_number": 8.8, "onset_of_direct_absorption_at_1_per_μm_eV": 3.22, "onset_above_band_gap_eV": 0.22, "onset_of_direct_absorption_at_10_per_μm_eV": 3.33, "direct_absorption_at_589_nm_per_μm": 0, "efficiency_of_an_ideal_solar_cell_0.5_μm_thick_by_direct_absorption_percent": 2.5}, "ground_state": {"method": "r²SCAN+U", "program": "dft", "energy_above_hull_meV_per_atom": 13, "magnetic_order": "none"}, "notes_on_the_results": {"notes": ["The shift to HSE06's gap, of 1.09 eV, is probably set by d or f levels. It would then be false for the other transitions, and this spectrum far from the real one.", "Every transition is moved up by 1.09 eV, which makes the least direct gap 3.13 eV, as in HSE06. The band gap in HSE06 is 3.00 eV, and without phonons nothing is absorbed between the two.", "The transition across r²SCAN+U's least direct gap, at Γ, is forbidden or nearly so: its Kane energy 2|p|²/m is under 0.01 eV. The first transition at that point whose mean Kane energy is 1 eV or more lies 2.58 eV higher.", "The polarisations' onsets lie close together: their spread, from where one reaches 1 per μm to where all do, is 0.04 eV.", "Up to 10 eV, the mean ε₂, smoothed by 0.1 eV, has peaks of 10 at 3.7 eV and 3.9 at 6.6 eV.", "Sunlight (AM1.5G) offers 1.9 mA/cm² above the band gap of 3.00 eV, of which a film 500 nm thick on a mirror, with no reflection at its front, absorbs 1.0 by direct transitions. With only the radiative loss of a perfect absorber with that gap, a film's efficiency would be 2.5%.", "If this gap lies between the filled and the empty d levels of Ni, HSE06 may overstate it, since in pyrite it sets such levels over 1 eV farther apart than GW does (Zhang and Jiang, 2021, Front. Chem. 9, 747972). The onsets would then be too high, and the index too low."], "on_the_method": {"known_error": "In our test on pyrite, in which so large a shift was set by d levels, this method put the edge of absorption over 1 eV too high."}}, "run_times": {"this_property": ["HSE06 single point with band energies (20 atoms, 54 k-points, bands at 7 k-points): 24 s on 16 vCPUs (AMD EPYC).", "r²SCAN+U single point with independent-particle optics (20 atoms, 200 k-points, 100-point k-mesh for the optics, 167 bands, k·p interpolation between the k-points): 32 s on 16 vCPUs (AMD EPYC).", "r²SCAN+U single point with independent-particle optics (20 atoms, 200 k-points, 1 k-point for the optics, 57 empty bands): 19 s on 16 vCPUs (AMD EPYC).", "Together these used 20 vCPU-minutes."]}}